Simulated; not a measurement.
{"formula": "SrTa2O6", "space_group": "Pnma", "property": "relaxed structure and ground state", "method": {"name": "rev-vdW-DF2", "program": "VASP 6.6.1", "in_general": "The crystal is relaxed with density functional theory in VASP, a plane-wave PAW code, using rev-vdW-DF2, a nonlocal van der Waals functional, with spin. DFT starts from a learned potential's guess (PET-MAD or PET-OMat) where that lies near the starting structure, and from the starting structure too where the guess goes far. A few collinear magnetic orders are tried wherever a moment survives, and the relaxation keeps the starting symmetry unless such an order lowers it. All this is at 0 K, for perfectly ordered crystals, without zero-point energy, spin–orbit coupling or a Hubbard U. VASP gives the energies, forces and stresses, and our own optimiser moves the atoms and the cell, with the stress corrected for the finite cutoff."}, "structure": {"cell": {"a": 11.077, "b": 7.654, "c": 5.624}, "sites": [["Sr", "4c", 0.0394, 0.25, 0.0391], ["Ta", "8d", 0.1424, 0.5043, 0.5366], ["O", "4c", 0.1465, 0.25, 0.4667], ["O", "4c", 0.3708, 0.25, 0.1429], ["O", "8d", 0.0244, 0.5353, 0.2809], ["O", "8d", 0.2129, 0.0511, 0.861]], "relaxed_in": "rev-vdW-DF2", "starting_structure": "a measured one from the Crystallography Open Database", "before_relaxation": {"space_group": "Pnma", "cell": {"a": 11.013, "b": 7.632, "c": 5.621}, "sites": [["Sr", "4c", 0.0387, 0.25, 0.0377], ["Ta", "8d", 0.1426, 0.5042, 0.5362], ["O", "4c", 0.143, 0.25, 0.469], ["O", "4c", 0.371, 0.25, 0.141], ["O", "8d", 0.025, 0.533, 0.28], ["O", "8d", 0.215, 0.049, 0.859]]}}, "values": {"volume_Å3_per_atom": 13.25, "density_g_per_cm3": 7.6, "formation_energy_eV_per_atom": -3.196, "band_gap_eV": 3.35, "least_direct_gap_eV": 3.35, "magnetic_order": "none"}, "measured": ["Measured at an unlisted temperature: a = 11.013 Å, b = 7.632 Å and c = 5.621 Å (Zhurnal Neorganicheskoi Khimii 38, 1071, 1993; COD 1534928). The relaxed volume is 0.9% larger. In the measured cell, the relaxed fractional coordinates put every atom within 0.05 Å of its measured place."], "notes_on_the_results": {"notes": ["Relaxed SrTa₂O₆: space group Pnma, 36 atoms in the primitive cell, 13.25 Å³ per atom, 7.60 g/cm³", "Neighbours: Sr has 8 O at 2.54 to 2.68 Å [1 more O at 3.43 Å]. Ta has 6 O at 1.92 to 2.14 Å [TaO₆ octahedron, uneven bonds, angles 78 to 100°]. O1 has 2 Ta at 1.99 Å (157° apart) and 1 Sr at 2.68 Å. O2 has 2 Ta at 1.98 Å (144° apart) and 1 Sr at 2.59 Å. O3 has 2 Ta at 1.96 and 2.14 Å (102° apart) and 2 Sr at 2.54 and 2.58 Å. O4 has 2 Ta at 1.92 and 2.03 Å (138° apart) and 1 Sr at 2.65 Å. The shortest Ta–Ta distance is 3.18 Å, Sr–Ta 3.59 Å and Sr–Sr 3.95 Å.", "Formation energy: −3.196 eV per atom, from fcc Sr (space group Fm-3m), bcc Ta (space group Im-3m) and O₂ molecules.", "Magnetism: no moments survive from a start with parallel spins.", "Band gap (rev-vdW-DF2): 3.35 eV, direct, at Γ."]}, "run_times": {"this_calculation": ["The learned potential PET-MAD, first guess at the structure, which DFT may not use (36 atoms): 10 s on 4 vCPUs (AMD EPYC).", "VASP, rev-vdW-DF2 single point, 2 runs (36 atoms): 9.0 min (48 k-points) and 10 min (12 k-points, spin-polarised, light settings) on 32 vCPUs (AMD EPYC).", "The learned potential PET-OMat, finite-difference Hessian to precondition DFT's relaxation (36 atoms): 14 s on 4 vCPUs (Intel Xeon).", "VASP, rev-vdW-DF2 relaxation (36 atoms, 12 k-points, 3 steps): 8.2 min on 32 vCPUs (AMD EPYC).", "VASP, rev-vdW-DF2 single point with band energies (36 atoms, 24 k-points, bands at 62 k-points): 19 min on 32 vCPUs (AMD EPYC).", "Together these used 25 vCPU-hours."]}}